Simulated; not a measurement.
{"formula": "SeO2", "space_group": "P4_2/mbc", "property": "point defect", "of": {"defect": "O vacancy", "site_is_one_of": [["O", "8g", 0.3622, 0.8622, 0.25], ["O", "8h", 0.0586, 0.8278, 0]]}, "method": {"name": "r²SCAN+rVV10 supercell at one k-point, searched from several starting structures in PBEsol, corrected for its size, and set against HSE06's band edges", "program": "VASP 6.6.1, with our DFT code for the band edges and the permittivity, and pydefect 0.10.1 for the correction", "known_error": "Seven anion vacancies' levels were 0.6 eV from measured ones on average; formation energies were 0.5 eV off for Schottky and Frenkel pairs, nearly all in halides, and a like calculation of neutral oxygen vacancies was 0.8 eV off."}, "notes": ["Charges from +2 to 0 were calculated, in a supercell of 48 atoms whose images lie 9.7 Å apart. There, at one mean-value k-point, away from Γ, VASP relaxed seven defect structures with PBEsol, and then, with r²SCAN+rVV10, the best at each charge that the defect held. A relaxation stops, often at its first step in the second functional, once it is predicted to gain under 4 meV more in the first or 8 meV in the second, and that gain is counted. One that runs out of steps may have up to 50 meV left. The size correction (after Kumagai and Oba) uses a static permittivity of 6.2 to 17.3 by axis.", "The remaining notes are on the crystal's structure and ground state.", "The gap in r²SCAN+rVV10 is typically 20 to 30% too narrow, by our tests."], "caution": "Some of these results are doubtful; see the notes after them.", "values": {"stable_charges": null, "transition_levels": null, "formation_energy_with_fermi_level_at_valence_band_top_eV": null, "formation_energy_with_fermi_level_in_mid_gap_eV": null}, "structure": {"cell": {"a": 8.283, "c": 5.065}, "sites": [["Se", "8h", 0.1352, 0.207, 0], ["O", "8g", 0.3622, 0.8622, 0.25], ["O", "8h", 0.0586, 0.8278, 0]], "relaxed_in": "r²SCAN+rVV10", "starting_structure": "a calculated one from the Materials Project"}, "ground_state": {"method": "r²SCAN+rVV10", "program": "our DFT code", "energy_above_hull_meV_per_atom": 0, "magnetic_order": "none"}, "notes_on_the_results": {"notes": ["The band edges are HSE06's, by our DFT code, 5.1 eV apart. Aligned by the mean electrostatic potential, HSE06's valence-band top lies 0.62 eV below r²SCAN+rVV10's, and its conduction-band bottom 0.45 eV above r²SCAN+rVV10's, whose gap is 4.01 eV with the supercell's settings. Unless it is said below, a deep level stays put while those edges move, so its depth changes by that edge's shift.", "The defect's levels aren't settled, since the perfect crystal itself gains by the distortion that the defect sets off.", "What follows is what came out all the same, and none of it is settled. Started from the distortion around one of the defect's states, the perfect supercell falls by 0.18 eV in PBEsol, and each state's energy may hold a gain of that kind. As the Fermi level rises through the gap, the defect's charge goes from +2 to +1, then 0. (+2/+1) lies 1.40 eV above the valence-band top and 3.67 eV below the conduction-band bottom. (+1/0) lies 1.67 eV above the valence-band top and 3.40 eV below the conduction-band bottom.", "At a charge of +2, its nearest Se (at first 1.63 Å away) moves about 0.9 Å outwards. At a charge of +1, with one unpaired electron and 57% of the atoms' spin on one Se, its nearest Se (at first 1.63 Å away) moves about 0.05 Å outwards. At a charge of 0, its nearest Se (at first 1.63 Å away) moves about 0.25 Å inwards.", "Formation energy, not settled: 1.02 eV with the Fermi level in mid-gap (−2.05 eV at the valence-band top and 1.02 eV at the conduction-band bottom), under the conditions of growth that favour the defect most, with a chemical potential, counted from the element at 0 K, of −1.13 eV for O, in equilibrium with elemental Se. Under the conditions that favour it least, it costs 0.03 eV more. Where the energy is below zero, the defect would form until it had moved the Fermi level.", "At a charge of +1 the defect can capture an electron from the conduction-band bottom, which frees 3.40 eV. Its luminescence isn't settled, since its levels aren't, so these numbers are only for information. The atoms then move, by 3.7 amu^½ Å in mass-weighted distance, and give 0.81 eV to phonons, so the emission peaks at 2.58 eV. Of that relaxation, 0.27 eV is the correction for the cell's size, mostly for the ions' polarisation beyond it. The motion and its forces are only those within the cell. By the forces that set off that motion, the phonons' mean energy is 56 meV, and so the Huang–Rhys factor is 14. That makes the band 0.50 eV wide at half its height in the cold, and 0.56 eV at 300 K. The two states' parabolas cross 2.0 eV up, which is the classical barrier to capture without light. Any error in HSE06's gap passes into these energies.", "It didn't settle on every site, so a lower one may have been missed. No run was made at a negative charge, since the search stops where PBEsol shows no level of the defect's own for more electrons, so such a state isn't ruled out.", "The remaining notes are on the crystal's structure and ground state.", "The crystal's relaxation began in space group Pbam with 24 atoms in the primitive cell, and ended within 0.03 Å of the higher symmetry of space group P4_2/mbc."]}, "run_times": {"this_property": ["Our DFT code, r²SCAN single point, 2 runs (24 atoms): 7 s (24 k-points) and 12 s (128 k-points) on 4 vCPUs (AMD EPYC).", "Our DFT code, r²SCAN single point with band energies (24 atoms, 24 k-points, bands at 38 k-points): 9 s on 16 vCPUs (AMD EPYC).", "Our DFT code, r²SCAN single point with band energies, 2 runs (24 atoms): 7 s (24 k-points, bands at 10 k-points) and 8 s (54 k-points, bands at 4 k-points) on 4 vCPUs (AMD EPYC).", "Our DFT code, HSE06 single point (24 atoms, 16 k-points): 26 s on 16 vCPUs (AMD EPYC).", "Our DFT code, r²SCAN DFPT Γ-point phonons, permittivity and Born charges with their ground state (24 atoms, 24 k-points, further k-points of its own for the field's response): 56 s on 16 vCPUs (AMD EPYC).", "pydefect, finite-size charge corrections, 8 runs: 2 to 3 s each on 4 vCPUs, summing to 19 s.", "Its runs, timed or not, include those on the perfect crystal, and any on an element, but not those behind its hull of competing phases."]}}